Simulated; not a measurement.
{"step": "a step that breaks Al154–O260, Al189–O286, Al190–O263 and O286–H288 and forms Zr43–O260, Hf50–O140, Al153–O255, Al154–O286, Al155–O286 and O260–H288, which the search gave in place of Hf–O + H₂O → Hf–OH + H–O", "site": "one of the stack's own Hf–O bonds", "place": "0.0 Å into the amorphous Al₂O₃ from interface 1, orthorhombic Hf₀.₅Zr₀.₅O₂(100) under amorphous Al₂O₃", "stack": "orthorhombic Hf₀.₅Zr₀.₅O₂(100) on amorphous Al₂O₃", "model": "The clean cell has 285 atoms and is 11.3 × 11.3 Å in the plane. It repeats 13 Å of orthorhombic Hf₀.₅Zr₀.₅O₂ and 11 Å of amorphous Al₂O₃, with no vacuum. The periodic stack has 13 Å of orthorhombic Hf₀.₅Zr₀.₅O₂(100), at its own lattice, and 11 Å of amorphous Al₂O₃, with two abrupt interfaces and no hydrogen. The crystal's longest axis is normal to the interfaces, so it is polarised along them, and not across them. The glass was melted and quenched between the crystal's faces, with springs to keep the crystal whole, on the learned potential NEP89, and then annealed on the learned potential PET-MAD, while a restraint kept the layers from polarising along the normal. This one was chosen from 8 that r²SCAN relaxed, by their energies, gaps, built-in fields and odd coordinations. It was made with Hf, of which Zr then replaced half, in an ordered pattern. r²SCAN aged it by keeping whichever of 322 local disturbances lowered it, and relaxed its atoms and its period. The disorder of so small a cell leaves a built-in field of about 0.3 V/nm in the orthorhombic Hf₀.₅Zr₀.₅O₂, in r²SCAN. It is one model of many possible local structures.", "method": "Plane-wave PAW DFT in our DFT code, with waves that fade out about a cutoff of 510 eV and end at 561, the one k-point (¼, ¼, ¼) and 0.01 eV of Gaussian smearing. A model of springs sketched routes for this step, with its possible partners and the sides from which they meet. PET-MAD and another learned potential followed those, and proposed 3 routes. The meta-GGA r²SCAN took a single point at each one's top, and relaxed the ends of each, with all atoms free in a fixed lattice. It ran a climbing-image nudged elastic band of five inner images on 3 of them, and the one with about the lowest top is given, with a preference for the named bonds and for low ends. The screened hybrid HSE06 then relaxed that route's ends and band again. The values in the double range-separated hybrid HISS are single points on HSE06's structures. The values in r²SCAN+rVV10 and the GGA RPBE are single points on r²SCAN's structures. The periodic images of each stage's fitted dipole are removed by this study's own model of layered dielectrics. Every functional's start, top and end were solved with a search for lower electronic states. This is one step at one site of one model, and another mechanism can be lower. The energies have no vibrations, tunnelling or temperature.", "known_errors": "Against 10 measured activation energies of H₂'s reaction with dangling bonds and of the H's loss, with zero-point terms, HSE06 was 0.35 eV off on average (16% of their size). That missed our marks, but beat predicting no change between like cases. The others' mean misses were: HISS 0.36 eV (17%), r²SCAN 0.39 eV (18%). At the Si and Ge of a channel, its barriers counted from H₂ in the gas were on average 0.33 eV too low (21%), and its energies to free an H atom 0.48 eV too high (18%). Some of the measured barriers count from H₂ dissolved in the oxide, which could move that first error by 0.1 eV (6%) either way. Those are all in Si, SiGe, SiC or SiO₂, and no other material's, passivant's or step's energy was checked. In 162 cases drawn at random, a wider search from another seed found a top over 0.1 eV lower in r²SCAN for 11, by up to 1.05 eV (65% of its barrier). In 124 cases, VASP's r²SCAN barrier on the same structures differed by 0.01 eV on average (0.9%).", "notes": ["The path was begun for the named step, so a more direct one between these ends can be much lower.", "In HSE06 and r²SCAN no part of the molecule ends on the bond's own Hf48.", "In HSE06 the path passes a well of at least 0.24 eV, so it is more than one step, and only one of its tops was climbed.", "The two paths differ in whether Al177–O267, Hf50–O140 and O133–Al163 change, so some of the functionals' spread may come from that."], "conventions": "The reaction energy is the end's less the start's. Each is this route's own local minimum, with the reactants or the products side by side, and their lowest form can lie well under it. Atoms keep their numbers in the clean stack, but for added ones and the site's own H, which follow those, and z runs across the layers. Each near atom is given in one periodic image, so a bond may cross the cell's edge. An IAO charge is an atom's charge in our DFT code's intrinsic atomic orbitals.", "bonds_in_HSE06": {"broken": ["Al154–O260", "Al189–O286", "Al190–O263", "O286–H288"], "formed": ["Zr43–O260", "Hf50–O140", "Al153–O255", "Al154–O286", "Al155–O286", "O260–H288"]}, "barrier_eV": {"HSE06": 1.12, "HISS": 1.1, "r²SCAN": 1.14, "r²SCAN+rVV10": 1.17, "RPBE": 1.34}, "reverse_barrier_eV": {"HSE06": 1.09, "HISS": 1.18, "r²SCAN": 1.06, "r²SCAN+rVV10": 1.08, "RPBE": 0.97}, "reaction_energy_eV": {"HSE06": 0.03, "HISS": -0.08, "r²SCAN": 0.08, "r²SCAN+rVV10": 0.09, "RPBE": 0.36}, "eV over the neutral site alone and H₂O in the gas": {"start": {"HSE06": 0.03, "HISS": -0.01, "r²SCAN": -0.25, "r²SCAN+rVV10": -0.53, "RPBE": 0.54}, "top": {"HSE06": 1.15, "HISS": 1.08, "r²SCAN": 0.89, "r²SCAN+rVV10": 0.64, "RPBE": 1.87}, "end": {"HSE06": 0.06, "HISS": -0.09, "r²SCAN": -0.17, "r²SCAN+rVV10": -0.44, "RPBE": 0.9}}, "agreement_of_the_functionals": {"spread_of_the_barrier": "0.24 eV, or 21% of HSE06's barrier", "all_give_the_reaction_energy_one_sign": false}, "paths": {"HSE06": {"distance_along_it_angstrom": [0.0, 1.89, 3.6, 4.99, 6.31, 7.81, 9.99], "uncorrected_energy_eV": [0.0, 0.42, 0.18, 0.37, 0.93, 1.12, 0.03], "lengths_angstrom": {"Zr43–O260": [3.6, 3.54, 3.36, 2.98, 3.18, 2.58, 2.3], "Hf48–O260": [2.41, 2.38, 2.3, 2.37, 2.43, 2.79, 2.45], "Hf48–O286": [5.04, 4.57, 4.06, 3.73, 3.83, 3.92, 3.5], "Hf50–O140": [2.86, 2.37, 2.31, 2.24, 2.29, 2.26, 2.37], "Al153–O255": [2.67, 2.16, 2.13, 2.14, 2.11, 2.14, 2.13], "Al154–O260": [1.77, 1.77, 1.85, 1.87, 2.3, 2.3, 2.93], "Al154–O286": [3.58, 3.06, 1.96, 1.91, 1.74, 1.72, 1.79], "Al155–O286": [3.95, 3.45, 2.93, 3.13, 3.14, 2.95, 1.87], "Al189–O286": [2.02, 2.34, 3.25, 3.34, 3.43, 3.65, 4.21], "Al190–O263": [2.09, 2.5, 2.62, 2.6, 2.58, 2.57, 2.54], "O260–H288": [3.97, 3.26, 2.61, 2.3, 1.0, 0.97, 0.97], "O286–H288": [0.96, 0.97, 0.98, 0.96, 1.57, 2.37, 3.02]}}, "r²SCAN": {"distance_along_it_angstrom": [0.0, 1.87, 3.6, 4.96, 6.37, 7.79, 9.87], "uncorrected_energy_eV": [0.0, 0.42, 0.25, 0.38, 1.05, 1.14, 0.08], "lengths_angstrom": {"Zr43–O260": [3.58, 3.5, 3.3, 2.88, 3.1, 2.55, 2.32], "Hf48–O260": [2.41, 2.4, 2.32, 2.42, 2.5, 2.81, 2.44], "Hf48–O286": [5.07, 4.63, 4.05, 3.75, 3.77, 3.88, 3.52], "O133–Al163": [2.53, 2.22, 2.16, 2.26, 2.36, 2.4, 2.21], "Al153–O255": [2.67, 2.2, 2.16, 2.17, 2.13, 2.15, 2.13], "Al154–O260": [1.77, 1.77, 1.85, 1.87, 2.22, 2.27, 2.91], "Al154–O286": [3.6, 3.12, 1.97, 1.91, 1.75, 1.73, 1.78], "Al155–O286": [3.94, 3.48, 2.92, 3.11, 3.21, 2.95, 1.88], "Al177–O267": [2.28, 2.7, 2.88, 2.83, 2.65, 2.64, 2.73], "Al189–O286": [2.03, 2.3, 3.24, 3.36, 3.37, 3.66, 4.16], "Al190–O263": [2.07, 2.46, 2.59, 2.58, 2.56, 2.55, 2.52], "O260–H288": [4.0, 3.33, 2.65, 2.42, 1.01, 0.97, 0.98], "O286–H288": [0.97, 0.98, 0.98, 0.97, 1.57, 2.34, 3.03]}}}, "hydrogen's_vibrations_in_r²SCAN": {"moving_atoms_with_all_others_held": ["H288"], "harmonic_modes_per_cm": {"start": [701, 1142, 3582], "top": [468, 1117, 3532], "end": [783, 996, 3420]}, "note": "The top's unstable mode needs atoms that are held here, so it isn't among these, and the top's zero-point term keeps a mode too many.", "zero_point_energy_to_add_eV": {"barrier": {"H": -0.019, "D": -0.014}, "reverse_barrier": {"H": -0.005, "D": -0.004}, "reaction_energy": {"H": -0.014, "D": -0.01}}}, "rates": {"about": "Estimates as (kT/h) exp(−barrier/kT), with any zero-point term above, and with no entropy or tunnelling. They are for atoms that already lie as at that end, so the supply of a reactant isn't in them. A barrier under 0.15 eV has none, nor has a path with no top between its ends, or an end that is held or that lies over a dip. The isotope ratio is from the harmonic partition functions of the modes above. An error of 0.1 eV is a factor of 18 at 125 °C, and of 6 at 400 °C.", "forward at 125 °C": {"log10_per_second": {"HSE06": -1.0, "HISS": -0.8, "r²SCAN": -1.3, "r²SCAN+rVV10": -1.7, "RPBE": -3.8}, "spread_in_decades": 3.0, "rate_over_that_with_D_for_every_moving_H": 1.1}, "forward at 400 °C": {"log10_per_second": {"HSE06": 4.9, "HISS": 5.1, "r²SCAN": 4.8, "r²SCAN+rVV10": 4.5, "RPBE": 3.3}, "spread_in_decades": 1.8, "rate_over_that_with_D_for_every_moving_H": 1.0}, "reverse at 125 °C": {"log10_per_second": {"HSE06": -0.8, "HISS": -2.0, "r²SCAN": -0.4, "r²SCAN+rVV10": -0.7, "RPBE": 0.7}, "spread_in_decades": 2.7, "rate_over_that_with_D_for_every_moving_H": 1.0}, "reverse at 400 °C": {"log10_per_second": {"HSE06": 5.0, "HISS": 4.3, "r²SCAN": 5.2, "r²SCAN+rVV10": 5.1, "RPBE": 5.9}, "spread_in_decades": 1.6, "rate_over_that_with_D_for_every_moving_H": 1.0}}, "electrons_in_HSE06": {"gap of orthorhombic Hf₀.₅Zr₀.₅O₂, eV": 5.57, "start": {"iao_charges": {"O286": -0.63, "H287": 0.39, "H288": 0.4, "Hf48": 1.69, "O260": -0.92}}, "top": {"iao_charges": {"O286": -0.85, "H287": 0.38, "H288": 0.37, "Hf48": 1.65, "O260": -0.77}}, "end": {"iao_charges": {"O286": -0.78, "H287": 0.42, "H288": 0.38, "Hf48": 1.68, "O260": -0.78}}}, "ends_in_HSE06": {"start": [{"atom": "O286", "bonds_angstrom": {"H288": 0.964, "H287": 1.013, "Al189": 2.025}, "bond_angles_degrees": [96.2, 106.8, 114.7]}, {"atom": "H287", "bonds_angstrom": {"O286": 1.013}}, {"atom": "H288", "bonds_angstrom": {"O286": 0.964}}, {"atom": "Hf48", "bonds_angstrom": {"O145": 2.028, "O128": 2.044, "O114": 2.089, "O138": 2.125, "O131": 2.201, "O260": 2.406, "O108": 2.733}}, {"atom": "O260", "bonds_angstrom": {"Al155": 1.741, "Al154": 1.769, "Hf48": 2.406}, "bond_angles_degrees": [96.9, 116.0, 144.7]}], "end": [{"atom": "O286", "bonds_angstrom": {"H287": 0.961, "Al154": 1.785, "Al155": 1.868}, "bond_angles_degrees": [112.6, 113.7, 116.2]}, {"atom": "H287", "bonds_angstrom": {"O286": 0.961}}, {"atom": "H288", "bonds_angstrom": {"O260": 0.974}}, {"atom": "Hf48", "bonds_angstrom": {"O145": 2.045, "O114": 2.05, "O128": 2.054, "O138": 2.164, "O131": 2.229, "O108": 2.422, "O260": 2.446}}, {"atom": "O260", "bonds_angstrom": {"H288": 0.974, "Al155": 1.902, "Zr43": 2.302, "Hf48": 2.446}, "bond_angles_degrees": [88.7, 90.9, 95.4, 101.1, 121.9, 136.7]}]}, "near_atoms_in_HSE06_angstrom": {"start": {"H288": [-0.58, -1.82, 3.85], "O260": [-0.8, -0.39, 0.15], "Al155": [-0.74, 1.03, 1.16], "O145": [1.88, -0.77, -1.1], "O237": [0.69, 1.94, 0.71], "O286": [-0.41, -2.4, 3.1], "Hf48": [0.1, -1.44, -1.82], "Al154": [-2.29, -1.35, 0.23], "O138": [-1.81, -2.18, -1.27], "O128": [-0.85, 0.08, -2.82], "Al192": [2.45, 1.63, 0.69], "O218": [-0.76, 0.75, 2.92], "Zr43": [-1.13, 2.11, -2.42], "O220": [1.78, -2.33, 1.42], "H287": [-1.15, -2.23, 2.43], "O137": [0.68, 2.69, -1.73], "O219": [-2.44, 1.69, 1.33], "O131": [0.89, -3.26, -0.88], "O274": [3.11, 1.55, -0.95], "Al180": [0.38, 3.65, -0.19], "O143": [-2.91, 1.69, -1.3], "O140": [-3.82, -0.43, 0.15], "O267": [1.35, -0.79, 3.98], "O108": [1.86, -0.55, -3.72], "Al202": [1.97, -2.13, 3.15], "O262": [-2.5, -2.32, 1.61], "O271": [-0.11, -4.29, 1.65], "O114": [0.53, -2.8, -3.35], "Hf50": [-4.44, 0.94, -2.28], "O277": [-2.48, -3.61, 3.97], "Al158": [-3.47, -3.42, 2.52], "Al189": [-0.85, -4.35, 3.41], "O263": [-0.23, -4.04, 5.14], "O268": [-0.8, -1.31, 6.13], "Al153": [4.9, -2.87, 4.06], "Al190": [-0.25, 5.25, 5.52], "O255": [3.51, -3.96, 6.06]}, "top, those over 0.1 Å from the start": {"H288": [0.0, 0.0, 0.0], "O260": [-0.86, 0.36, -0.28], "Al155": [-0.88, 1.62, 1.05], "O145": [1.91, -0.86, -1.07], "O237": [0.87, 2.03, 0.82], "O286": [-1.25, -1.26, 1.58], "Hf48": [0.22, -1.51, -2.04], "Al154": [-2.4, -1.23, 0.3], "O138": [-1.73, -1.97, -1.22], "O128": [-0.75, 0.04, -2.93], "Al192": [2.53, 1.56, 0.74], "O218": [-0.78, 1.16, 2.81], "Zr43": [-1.07, 1.98, -2.27], "H287": [-1.42, -1.73, 2.39], "O219": [-2.68, 1.72, 1.4], "O131": [0.8, -3.34, -0.93], "Al180": [0.49, 3.69, -0.14], "O143": [-2.95, 1.87, -1.39], "O140": [-3.83, -0.13, -0.16], "O267": [1.12, -0.83, 3.72], "Al202": [2.04, -2.07, 3.08], "O262": [-3.78, -2.13, 1.08], "O271": [-0.24, -4.15, 1.71], "O114": [0.62, -2.89, -3.43], "Hf50": [-4.49, 0.84, -2.08], "O277": [-2.48, -3.3, 3.59], "Al158": [-3.82, -3.22, 2.39], "Al189": [-0.97, -4.42, 3.39], "O263": [-0.23, -3.75, 4.89], "O268": [-0.82, -1.26, 6.27], "Al153": [4.75, -2.99, 4.27], "Al190": [-0.26, 5.11, 5.55], "O255": [3.58, -3.88, 5.83]}, "end, those over 0.1 Å from the start": {"H288": [0.38, 1.0, -0.69], "O260": [-0.5, 0.58, -0.71], "O237": [0.78, 1.95, 0.85], "O286": [-1.1, -0.84, 1.19], "Hf48": [0.2, -1.37, -2.01], "Al154": [-2.5, -1.36, 0.22], "O138": [-1.75, -1.92, -1.27], "O128": [-0.82, 0.05, -3.08], "O218": [-0.77, 0.94, 2.94], "H287": [-1.05, -1.19, 2.09], "O143": [-2.92, 1.85, -1.39], "O140": [-3.83, -0.18, -0.15], "O267": [1.14, -0.88, 3.7], "Al202": [2.09, -2.11, 3.08], "O262": [-3.53, -2.19, 1.26], "O271": [-0.24, -4.11, 1.72], "Hf50": [-4.44, 0.88, -2.17], "O277": [-2.45, -3.35, 3.7], "Al158": [-3.74, -3.32, 2.47], "Al189": [-0.95, -4.41, 3.42], "O263": [-0.19, -3.77, 4.93], "O268": [-0.78, -1.27, 6.3], "Al153": [4.78, -3.02, 4.27], "Al190": [-0.22, 5.11, 5.55], "O255": [3.62, -3.89, 5.83]}}, "other_routes_in_r²SCAN": ["Its top lies 0.02 eV under the given one's.", "Its top lies 0.14 eV over the given one's."], "run_times": ["r²SCAN relaxation in our DFT code (285 atoms): 179 s on 16 vCPUs (AMD EPYC).", "r²SCAN single point with a search for lower states in our DFT code, 4 runs (285 to 288 atoms): 318 to 622 s each on 16 vCPUs (AMD EPYC, Intel Xeon).", "sketches of the reaction's routes from a model of springs: 4 s on 2 vCPUs (Intel Xeon).", "searches for saddles and their ends with a learned potential, and not DFT (288 atoms): 104 s on one shared H100.", "r²SCAN single point in our DFT code, 3 runs (288 atoms): 101 to 224 s each on 16 vCPUs (AMD EPYC 9755, Intel Xeon).", "r²SCAN relaxation of a reaction's end in our DFT code, 6 runs (288 atoms): 174 to 995 s each on 16 vCPUs (AMD EPYC, Intel Xeon, Intel Xeon 6975P-C).", "search of the reaction's routes with the learned potential PET-MAD (288 atoms): 1,266 s on 16 vCPUs (AMD EPYC).", "r²SCAN elastic band in our DFT code, 3 runs (288 atoms): 923 to 2,074 s each on 16 vCPUs (AMD EPYC, Intel Xeon).", "HSE06 relaxation in our DFT code (285 atoms): 685 s on 16 vCPUs (AMD EPYC).", "HSE06 single point with a search for lower states in our DFT code (285 atoms): 51 s on one H200.", "HSE06 relaxation of a reaction's end in our DFT code (288 atoms): 821 s on 16 vCPUs (Intel Xeon 6975P-C).", "HSE06 relaxation of a reaction's end in our DFT code (288 atoms): 20 s on one H100.", "HSE06 elastic band in our DFT code (288 atoms): 156 s on one H100.", "HSE06 single point with a search for lower states in our DFT code, 3 runs (288 atoms): 52 to 57 s each on one H100.", "HISS single point with a search for lower states in our DFT code, 3 runs (288 atoms): 70 to 74 s each on one H100.", "HISS single point with a search for lower states in our DFT code (285 atoms): 72 s on one H200.", "RPBE single point with a search for lower states in our DFT code, 4 runs (285 to 288 atoms): 140 to 220 s each on 16 vCPUs (AMD EPYC, Intel Xeon).", "r²SCAN+rVV10 single point with a search for lower states in our DFT code, 4 runs (285 to 288 atoms): 176 to 891 s each on 16 vCPUs (AMD EPYC, Intel Xeon).", "r²SCAN displacements of hydrogen in our DFT code, 3 runs (288 atoms): 226 to 400 s each on 16 vCPUs (AMD EPYC, Intel Xeon 6975P-C)."]}